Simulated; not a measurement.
{"formula": "RuPSe", "space_group": "P2_1/c", "property": "point defect", "of": {"defect": "Se vacancy"}, "method": {"name": "DD-RSH-CAM supercell at one k-point, with the atoms held where r²SCAN left them after a search in PBEsol, and corrected for its size", "program": "VASP 6.6.1, with our DFT code for the band gap and the permittivities, and pydefect 0.10.1 for the correction", "known_error": "Seven anion vacancies' levels were 0.2 eV from measured ones on average."}, "notes": ["Charges from +4 to −2 were calculated, in a supercell of 72 atoms whose images lie 11.2 Å apart. There, at one mean-value k-point, away from Γ, VASP relaxed 18 defect structures with PBEsol, and then, with r²SCAN, the best at each charge that the defect held. A relaxation stops, often at its first step in the second functional, once it is predicted to gain under 4 meV more in the first or 8 meV in the second, and that gain is counted. One that runs out of steps may have up to 50 meV left. The size correction (after Kumagai and Oba) uses a static permittivity of 26 to 27 by axis.", "VASP then ran DD-RSH-CAM on six of the defect's structures and on the perfect cell, with the atoms held. Those are the states that were stable in r²SCAN or might become so, and the hybrid hasn't tested any other charge. The valence-band top is the perfect cell's highest level, moved by r²SCAN's step from its k-point to the true top, and the gap of 0.6 eV is DD-RSH-CAM's by our DFT code. DD-RSH-CAM's share of exact exchange falls from 100% at short range to 5% at long range, which is the inverse of the crystal's electronic permittivity, and is half way between at 0.3 Å. Where a band edge is made of d levels whose shell isn't full, DD-RSH-CAM's gap can be far too wide: by 1 to 3 eV in the monoxides from MnO to NiO (Liu et al., 2020, J. Phys.: Condens. Matter 32, 015502). In our tests it is 0.7 eV too wide in TiO₂, whose shell is empty, and in LiCoO₂, whose cobalt has no moment, it is 6.5 eV where HSE06 gives 4.2."], "caution": "Some of these results are doubtful; see the notes after them.", "values": {"host_band_gap_eV": 0.63}, "structure": {"cell": {"a": 5.937, "b": 5.948, "c": 6.016, "beta": 112.01}, "sites": [["Ru", "4e", 0.2355, 0.0098, 0.2102], ["P", "4e", 0.3553, 0.1282, 0.6203], ["Se", "4e", 0.1657, 0.6234, 0.308]], "relaxed_in": "r²SCAN", "starting_structure": "a calculated one from the Materials Project"}, "ground_state": {"method": "r²SCAN", "program": "our DFT code", "energy_above_hull_meV_per_atom": 157, "magnetic_order": "none"}, "notes_on_the_results": {"notes": ["At a charge of +2 it was run only without spin, between two states that have spin. So a lower state there may have been missed, and the level that skips it isn't settled.", "A charge of +3 or −1 isn't counted, since its last carriers are probably the band's own, which only so small a cell holds near the defect.", "A carrier is widely spread in the hybrid. In so small a cell its exchange with itself and the size correction then make its level too deep, so that isn't settled.", "As the Fermi level rises through the gap, the defect's charge seems to go from +3 to +1, then 0, then −1. (+3/+1) isn't settled, and came out 0.06 eV above the valence-band top and 0.57 eV below the conduction-band bottom. It takes more than one electron at once, but there the charge +2 lies 0.00 eV higher, so near that a negative U isn't shown. (+1/0) lies 0.31 eV above the valence-band top and 0.32 eV below the conduction-band bottom. (0/−1) isn't settled, and came out 0.62 eV above the valence-band top and 0.01 eV below the conduction-band bottom.", "Counting from the valence-band top, the study from r²SCAN's energies, in HSE06's gap of 0.8 eV, has (+2/+1) at 0.32 eV; (+1/0) at 0.47 eV. That puts (+2/+1) 0.50 eV and (+1/0) 0.35 eV below HSE06's conduction-band bottom.", "At a charge of 0, its nearest P (at first 2.40 Å away) moves about 0.2 Å outwards, and its 3 nearest Ru (at first 2.44 Å away) move about 0.15 Å outwards. At a charge of −1, with one unpaired electron and 45% of the atoms' spin on three Ru, its nearest P (at first 2.40 Å away) moves about 0.2 Å outwards, and its 3 nearest Ru (at first 2.44 Å away) move about 0.15 Å outwards. At a charge of +1, with one unpaired electron and 78% of the atoms' spin on four Ru, its nearest P (at first 2.40 Å away) moves about 0.2 Å outwards, and its 3 nearest Ru (at first 2.44 Å away) move about 0.2 Å outwards. At a charge of +3, with one unpaired electron and 39% of the atoms' spin on one Ru, its nearest P (at first 2.40 Å away) moves about 0.2 Å outwards, and its 3 nearest Ru (at first 2.44 Å away) move by 0.1 to 0.4 Å outwards.", "At a charge of −1 a carrier has a wide orbital, which in so small a cell gains up to 0.10 eV too much by exchange with itself, so it may be bound that much less.", "That near the valence-band top, and at so high a charge, (+3/+1) may not lie in the gap at all, given the error of the correction for the cell's size.", "The remaining notes are on the crystal's structure and ground state.", "The crystal lies 157 meV per atom above another structure of this formula, one from our own calculations in space group P2_1/c too but with its atoms arranged differently.", "In r²SCAN, a gap as narrow as this crystal's is often half the real one, or less."]}, "run_times": {"this_property": ["Our DFT code, r²SCAN DFPT permittivity and Born charges with their ground state (12 atoms, 120 k-points, further k-points of its own for the field's response): 99 s on 16 vCPUs (AMD EPYC).", "Our DFT code, RPA@r²SCAN dielectric matrix at one q-point with its ground state (12 atoms, 4 k-points, 822 empty bands, 150 eV screening cutoff): 18 s on 16 vCPUs (AMD EPYC).", "Our DFT code, DD-RSH-CAM single point, 2 runs (12 atoms, 80 k-points): 89 s to 1.7 min each on 16 vCPUs (AMD EPYC).", "Our DFT code, DD-RSH-CAM's screened stand-in single point with band energies (12 atoms, 80 k-points, bands at 3 k-points): 2.4 min on 16 vCPUs (AMD EPYC).", "Our DFT code, r²SCAN single point (12 atoms, 48 k-points): 6 s on 4 vCPUs (Intel Xeon 6975P-C).", "Our DFT code, HSE06 single point with band energies (12 atoms, 80 k-points, bands at 3 k-points): 2.1 min on 16 vCPUs (AMD EPYC).", "Our DFT code, HSE06 single point (12 atoms, 80 k-points): 64 s on 16 vCPUs (AMD EPYC).", "Our DFT code, r²SCAN single point with band energies (12 atoms, 96 k-points, bands at 4 k-points): 13 s on 4 vCPUs (AMD EPYC).", "Our DFT code, r²SCAN DFPT Γ-point phonons, permittivity and Born charges with their ground state (12 atoms, 120 k-points, further k-points of its own for the field's response): 1.9 min on 16 vCPUs (AMD EPYC).", "pydefect, finite-size charge corrections, 26 runs: 2 to 3 s each on 4 vCPUs, summing to 54 s.", "Its runs, timed or not, include those on the perfect crystal, and the semilocal search for the defect's structures."]}}